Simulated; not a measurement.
{"material": "amorphous Y₀.₇Ta₀.₃O₁.₈ on 4H-SiC", "family": "amorphous insulators on GaN and silicon carbide", "design": {"channel": "4H-SiC", "host": "Y", "guest": "Ta", "share": 0.3, "nitrogen": 0}, "what": "one periodic stack of amorphous Y₀.₇Ta₀.₃O₁.₈ and 4H-SiC(0001), with two interfaces", "formula": "Ta10Y24C120H24O73Si120", "method": "Quenched from the melt with the learned potential PET-MAD, and partly relaxed in r²SCAN with the channel's inner planes held. The barriers use this stack's line-up, HSE06 edges for the channel, and dielectric-dependent PBE0 edges for the vibrating glass. The channel is two mirrored halves, whose backs are capped with hydrogen and face each other across a gap.", "check_against_measurements": {"summary": "Barriers for holes were compared with 18 photoemission values from three groups, mostly of simple oxides on GaN. A change of insulator within one group's values was 0.63 eV off, against 1.03 eV for predicting no change, but among the metal oxides alone it was hardly better than predicting no change. Barriers for electrons failed the same check (1.6 eV off, no better than no change), and oxynitrides, the interface's own dipole and the other properties are unchecked.", "properties": {"barrier for holes": {"bar": "missed, with an error in a change of 0.63 eV, where 0.5 was allowed and predicting no change gives 1.03", "least_change_taken_as_resolved": "0.65 eV"}}, "failed": {"barrier for electrons": "an error in a change of 1.63 eV, against a bar of 0.50 and 1.60 for predicting no change"}}, "known_limit": "Against 12 measured cases on GaN and SiC, ten of this method's conduction edges were within about 0.8 eV, as often high as low. MgO's was about 3 eV too low, and that of an oxide of Al and Ti 1.5 eV too high. So a change in the barrier for electrons between insulators was no better than predicting none.", "caveats": ["By our own rule, a cell is partly crystallised if its cations' strongest Bragg peak is over half a perfect crystal's. Glassy ones have 0.15 to 0.4 of it, and some lie between.", "The hybrid's gaps of these glasses can miss those of real films by about 2 eV either way. Silica's is 9.9 eV against a measured 8.9 (Afanas'ev and Stesmans, 2000), and MgO's barriers on GaN are 2.3 eV for holes and 0.1 for electrons, against a measured 1.2 and 2.8 (Supardan and colleagues, 2019)."], "quench_ps": 13.8, "partly_crystallised": false, "strongest_bragg_peak_of_the_cations": 0.326, "barriers_ev": {"electrons": 0.545, "holes": 2.192}, "r2scan_gap_at_one_k_point_ev": 1.549, "largest_force_left_ev_angstrom": 0.062, "structure_from_learned_potential": {"lattice_angstrom": [[9.228, 5.328, 0.0], [-9.228, 5.328, 0.0], [0.0, 0.0, 44.806]], "sites_fractional": [["Si", 0.0009, 0.5004, 0.6126], ["Si", 0.1655, 0.8399, 0.6107], ["Si", 0.0017, 0.0039, 0.6125], ["Si", 0.1664, 0.3359, 0.6119], ["Si", 0.3354, 0.6733, 0.6129], ["Si", 0.3378, 0.1764, 0.6122], ["Si", 0.5026, 0.5066, 0.611], ["Si", 0.6697, 0.8391, 0.6114], ["Si", 0.4951, 0.9968, 0.6115], ["Si", 0.6635, 0.3375, 0.6133], ["Si", 0.834, 0.671, 0.6126], ["Si", 0.8369, 0.1708, 0.6124], ["C", 0.1669, 0.6702, 0.5986], ["C", 0.334, 0.0063, 0.5976], ["C", 0.1695, 0.1714, 0.598], ["C", 0.3334, 0.5047, 0.5989], ["C", 0.4999, 0.8349, 0.5971], ["C", 0.502, 0.3393, 0.5974], ["C", 0.6683, 0.6708, 0.5975], ["C", 0.8362, 0.0056, 0.5978], ["C", 0.6655, 0.1686, 0.5998], ["C", 0.8332, 0.5009, 0.5989], ["C", 0.999, 0.8364, 0.5974], ["C", 0.001, 0.336, 0.5975], ["Si", 0.1666, 0.667, 0.5559], ["Si", 0.3333, 0.0013, 0.5555], ["Si", 0.1671, 0.1674, 0.5558], ["Si", 0.3332, 0.501, 0.5559], ["Si", 0.4997, 0.8333, 0.5554], ["Si", 0.5005, 0.3343, 0.5554], ["Si", 0.6671, 0.6673, 0.5555], ["Si", 0.834, 0.0012, 0.5557], ["Si", 0.6666, 0.1671, 0.5563], ["Si", 0.8331, 0.4998, 0.5562], ["Si", 0.9995, 0.8337, 0.5555], ["Si", 1.0, 0.3335, 0.5555], ["C", 0.1667, 0.5, 0.5415], ["C", 0.3333, 0.8333, 0.5415], ["C", 0.1667, 1.0, 0.5415], ["C", 0.3333, 0.3333, 0.5415], ["C", 0.5, 0.6667, 0.5415], ["C", 0.5, 0.1667, 0.5415], ["C", 0.6667, 0.5, 0.5415], ["C", 0.8333, 0.8333, 0.5415], ["C", 0.6667, 1.0, 0.5415], ["C", 0.8333, 0.3333, 0.5415], ["C", 0.0, 0.6667, 0.5415], ["C", 0.0, 0.1667, 0.5415], ["Si", 0.1667, 0.5, 0.4992], ["Si", 0.3333, 0.8333, 0.4992], ["Si", 0.1667, 1.0, 0.4992], ["Si", 0.3333, 0.3333, 0.4992], ["Si", 0.5, 0.6667, 0.4992], ["Si", 0.5, 0.1667, 0.4992], ["Si", 0.6667, 0.5, 0.4992], ["Si", 0.8333, 0.8333, 0.4992], ["Si", 0.6667, 1.0, 0.4992], ["Si", 0.8333, 0.3333, 0.4992], ["Si", 0.0, 0.6667, 0.4992], ["Si", 0.0, 0.1667, 0.4992], ["C", 0.1667, 0.6667, 0.4852], ["C", 0.3333, 0.0, 0.4852], ["C", 0.1667, 0.1667, 0.4852], ["C", 0.3333, 0.5, 0.4852], ["C", 0.5, 0.8333, 0.4852], ["C", 0.5, 0.3333, 0.4852], ["C", 0.6667, 0.6667, 0.4852], ["C", 0.8333, 0.0, 0.4852], ["C", 0.6667, 0.1667, 0.4852], ["C", 0.8333, 0.5, 0.4852], ["C", 0.0, 0.8333, 0.4852], ["C", 0.0, 0.3333, 0.4852], ["Si", 0.1667, 0.6667, 0.443], ["Si", 0.3333, 0.0, 0.443], ["Si", 0.1667, 0.1667, 0.443], ["Si", 0.3333, 0.5, 0.443], ["Si", 0.5, 0.8333, 0.443], ["Si", 0.5, 0.3333, 0.443], ["Si", 0.6667, 0.6667, 0.443], ["Si", 0.8333, 0.0, 0.443], ["Si", 0.6667, 0.1667, 0.443], ["Si", 0.8333, 0.5, 0.443], ["Si", 0.0, 0.8333, 0.443], ["Si", 0.0, 0.3333, 0.443], ["C", 1.0, 0.5, 0.4291], ["C", 0.1667, 0.8333, 0.4291], ["C", 0.0, 0.0, 0.4291], ["C", 0.1667, 0.3333, 0.4291], ["C", 0.3333, 0.6667, 0.4291], ["C", 0.3333, 0.1667, 0.4291], ["C", 0.5, 0.5, 0.4291], ["C", 0.6667, 0.8333, 0.4291], ["C", 0.5, 1.0, 0.4291], ["C", 0.6667, 0.3333, 0.4291], ["C", 0.8333, 0.6667, 0.4291], ["C", 0.8333, 0.1667, 0.4291], ["Si", 1.0, 0.5, 0.3868], ["Si", 0.1667, 0.8333, 0.3868], ["Si", 0.0, 0.0, 0.3868], ["Si", 0.1667, 0.3333, 0.3868], ["Si", 0.3333, 0.6667, 0.3868], ["Si", 0.3333, 0.1667, 0.3868], ["Si", 0.5, 0.5, 0.3868], ["Si", 0.6667, 0.8333, 0.3868], ["Si", 0.5, 1.0, 0.3868], ["Si", 0.6667, 0.3333, 0.3868], ["Si", 0.8333, 0.6667, 0.3868], ["Si", 0.8333, 0.1667, 0.3868], ["C", 0.1667, 0.6667, 0.3728], ["C", 0.3333, 0.0, 0.3728], ["C", 0.1667, 0.1667, 0.3728], ["C", 0.3333, 0.5, 0.3728], ["C", 0.5, 0.8333, 0.3728], ["C", 0.5, 0.3333, 0.3728], ["C", 0.6667, 0.6667, 0.3728], ["C", 0.8333, 0.0, 0.3728], ["C", 0.6667, 0.1667, 0.3728], ["C", 0.8333, 0.5, 0.3728], ["C", 0.0, 0.8333, 0.3728], ["C", 0.0, 0.3333, 0.3728], ["H", 0.1667, 0.6667, 0.3489], ["H", 0.3333, 0.0, 0.3489], ["H", 0.1667, 0.1667, 0.3489], ["H", 0.3333, 0.5, 0.3489], ["H", 0.5, 0.8333, 0.3489], ["H", 0.5, 0.3333, 0.3489], ["H", 0.6667, 0.6667, 0.3489], ["H", 0.8333, 0.0, 0.3489], ["H", 0.6667, 0.1667, 0.3489], ["H", 0.8333, 0.5, 0.3489], ["H", 0.0, 0.8333, 0.3489], ["H", 0.0, 0.3333, 0.3489], ["Si", 0.9996, 0.4972, 0.0052], ["Si", 0.1684, 0.8361, 0.0001], ["Si", 0.9914, 0.9898, 0.9993], ["Si", 0.1669, 0.3304, 0.9978], ["Si", 0.3326, 0.6645, 0.9984], ["Si", 0.3343, 0.1673, 0.9992], ["Si", 0.5059, 0.501, 0.9967], ["Si", 0.6622, 0.8353, 0.0008], ["Si", 0.4969, 0.999, 0.0008], ["Si", 0.6647, 0.3273, 0.9999], ["Si", 0.8389, 0.6616, 0.9991], ["Si", 0.8327, 0.1632, 0.9982], ["C", 0.1676, 0.6664, 0.0137], ["C", 0.3329, 0.0008, 0.0147], ["C", 0.1622, 0.1623, 0.0126], ["C", 0.3353, 0.4983, 0.0119], ["C", 0.4947, 0.8302, 0.0145], ["C", 0.5011, 0.335, 0.0135], ["C", 0.6705, 0.6678, 0.0122], ["C", 0.8305, 0.9979, 0.0144], ["C", 0.6666, 0.163, 0.014], ["C", 0.8321, 0.4954, 0.0147], ["C", 0.9999, 0.8295, 0.0143], ["C", 0.0013, 0.3309, 0.0135], ["Si", 0.1673, 0.6669, 0.0565], ["Si", 0.3333, 0.0006, 0.0563], ["Si", 0.1658, 0.166, 0.0553], ["Si", 0.3342, 0.4995, 0.055], ["Si", 0.499, 0.8326, 0.0563], ["Si", 0.4998, 0.3339, 0.0556], ["Si", 0.6674, 0.6668, 0.0553], ["Si", 0.8327, 0.9996, 0.0561], ["Si", 0.6665, 0.1657, 0.0559], ["Si", 0.8328, 0.4994, 0.0568], ["Si", 0.9999, 0.8331, 0.0561], ["Si", 0.0002, 0.3323, 0.0563], ["C", 0.1667, 0.5, 0.0701], ["C", 0.3333, 0.8333, 0.0701], ["C", 0.1667, 1.0, 0.0701], ["C", 0.3333, 0.3333, 0.0701], ["C", 0.5, 0.6667, 0.0701], ["C", 0.5, 0.1667, 0.0701], ["C", 0.6667, 0.5, 0.0701], ["C", 0.8333, 0.8333, 0.0701], ["C", 0.6667, 1.0, 0.0701], ["C", 0.8333, 0.3333, 0.0701], ["C", 0.0, 0.6667, 0.0701], ["C", 0.0, 0.1667, 0.0701], ["Si", 0.1667, 0.5, 0.1124], ["Si", 0.3333, 0.8333, 0.1124], ["Si", 0.1667, 1.0, 0.1124], ["Si", 0.3333, 0.3333, 0.1124], ["Si", 0.5, 0.6667, 0.1124], ["Si", 0.5, 0.1667, 0.1124], ["Si", 0.6667, 0.5, 0.1124], ["Si", 0.8333, 0.8333, 0.1124], ["Si", 0.6667, 1.0, 0.1124], ["Si", 0.8333, 0.3333, 0.1124], ["Si", 0.0, 0.6667, 0.1124], ["Si", 0.0, 0.1667, 0.1124], ["C", 0.1667, 0.6667, 0.1265], ["C", 0.3333, 0.0, 0.1265], ["C", 0.1667, 0.1667, 0.1265], ["C", 0.3333, 0.5, 0.1265], ["C", 0.5, 0.8333, 0.1265], ["C", 0.5, 0.3333, 0.1265], ["C", 0.6667, 0.6667, 0.1265], ["C", 0.8333, 0.0, 0.1265], ["C", 0.6667, 0.1667, 0.1265], ["C", 0.8333, 0.5, 0.1265], ["C", 0.0, 0.8333, 0.1265], ["C", 0.0, 0.3333, 0.1265], ["Si", 0.1667, 0.6667, 0.1686], ["Si", 0.3333, 0.0, 0.1686], ["Si", 0.1667, 0.1667, 0.1686], ["Si", 0.3333, 0.5, 0.1686], ["Si", 0.5, 0.8333, 0.1686], ["Si", 0.5, 0.3333, 0.1686], ["Si", 0.6667, 0.6667, 0.1686], ["Si", 0.8333, 0.0, 0.1686], ["Si", 0.6667, 0.1667, 0.1686], ["Si", 0.8333, 0.5, 0.1686], ["Si", 0.0, 0.8333, 0.1686], ["Si", 0.0, 0.3333, 0.1686], ["C", 1.0, 0.5, 0.1825], ["C", 0.1667, 0.8333, 0.1825], ["C", 0.0, 0.0, 0.1825], ["C", 0.1667, 0.3333, 0.1825], ["C", 0.3333, 0.6667, 0.1825], ["C", 0.3333, 0.1667, 0.1825], ["C", 0.5, 0.5, 0.1825], ["C", 0.6667, 0.8333, 0.1825], ["C", 0.5, 1.0, 0.1825], ["C", 0.6667, 0.3333, 0.1825], ["C", 0.8333, 0.6667, 0.1825], ["C", 0.8333, 0.1667, 0.1825], ["Si", 1.0, 0.5, 0.2248], ["Si", 0.1667, 0.8333, 0.2248], ["Si", 0.0, 0.0, 0.2248], ["Si", 0.1667, 0.3333, 0.2248], ["Si", 0.3333, 0.6667, 0.2248], ["Si", 0.3333, 0.1667, 0.2248], ["Si", 0.5, 0.5, 0.2248], ["Si", 0.6667, 0.8333, 0.2248], ["Si", 0.5, 1.0, 0.2248], ["Si", 0.6667, 0.3333, 0.2248], ["Si", 0.8333, 0.6667, 0.2248], ["Si", 0.8333, 0.1667, 0.2248], ["C", 0.1667, 0.6667, 0.2389], ["C", 0.3333, 0.0, 0.2389], ["C", 0.1667, 0.1667, 0.2389], ["C", 0.3333, 0.5, 0.2389], ["C", 0.5, 0.8333, 0.2389], ["C", 0.5, 0.3333, 0.2389], ["C", 0.6667, 0.6667, 0.2389], ["C", 0.8333, 0.0, 0.2389], ["C", 0.6667, 0.1667, 0.2389], ["C", 0.8333, 0.5, 0.2389], ["C", 0.0, 0.8333, 0.2389], ["C", 0.0, 0.3333, 0.2389], ["H", 0.1667, 0.6667, 0.2627], ["H", 0.3333, 0.0, 0.2627], ["H", 0.1667, 0.1667, 0.2627], ["H", 0.3333, 0.5, 0.2627], ["H", 0.5, 0.8333, 0.2627], ["H", 0.5, 0.3333, 0.2627], ["H", 0.6667, 0.6667, 0.2627], ["H", 0.8333, 0.0, 0.2627], ["H", 0.6667, 0.1667, 0.2627], ["H", 0.8333, 0.5, 0.2627], ["H", 0.0, 0.8333, 0.2627], ["H", 0.0, 0.3333, 0.2627], ["O", 0.8532, 0.9079, 0.9021], ["Ta", 0.508, 0.8697, 0.934], ["O", 0.484, 0.5257, 0.7046], ["Ta", 0.9279, 0.7674, 0.8764], ["O", 0.0047, 0.1716, 0.7022], ["O", 0.5201, 0.5154, 0.9597], ["O", 0.1127, 0.7181, 0.6969], ["Ta", 0.1659, 0.4267, 0.8099], ["O", 0.6444, 0.9753, 0.7055], ["O", 0.4696, 0.5391, 0.7671], ["Y", 0.8907, 0.5632, 0.6809], ["O", 0.3213, 0.1159, 0.8357], ["O", 0.1869, 0.5745, 0.8353], ["O", 0.6417, 0.8403, 0.9641], ["O", 0.7371, 0.6116, 0.8969], ["O", 0.8464, 0.1868, 0.6495], ["O", 0.0534, 0.8114, 0.9097], ["Y", 0.751, 0.1408, 0.8024], ["O", 0.5021, 0.5062, 0.6481], ["Y", 0.2927, 0.4041, 0.734], ["Ta", 0.2928, 0.8171, 0.6765], ["Ta", 0.8824, 0.8726, 0.8125], ["O", 0.0152, 0.0099, 0.6481], ["O", 0.6499, 0.3911, 0.7672], ["O", 0.6448, 0.3367, 0.6509], ["Y", 0.5658, 0.7495, 0.6861], ["O", 0.0644, 0.8761, 0.7959], ["Y", 0.2918, 0.9131, 0.8102], ["Y", 0.5264, 0.742, 0.7916], ["O", 0.6436, 0.0087, 0.9098], ["Ta", 0.4947, 0.3774, 0.6789], ["Y", 0.7554, 0.7522, 0.9374], ["O", 0.6681, 0.4456, 0.7036], ["O", 0.9907, 0.2183, 0.8838], ["O", 0.1805, 0.5459, 0.9006], ["Y", 0.2776, 0.0161, 0.9284], ["Ta", 0.1326, 0.0313, 0.7645], ["O", 0.3674, 0.7553, 0.7112], ["O", 0.4175, 0.9383, 0.8524], ["O", 0.8503, 0.1638, 0.9629], ["O", 0.3518, 0.9908, 0.6969], ["O", 0.6715, 0.8452, 0.6468], ["Y", 0.827, 0.9995, 0.7335], ["O", 0.7192, 0.1929, 0.8538], ["O", 0.3365, 0.8396, 0.914], ["O", 0.6692, 0.3246, 0.9645], ["Y", 0.648, 0.1416, 0.6773], ["O", 0.0029, 0.4889, 0.6494], ["O", 0.3326, 0.7809, 0.7758], ["O", 0.3332, 0.2559, 0.7032], ["O", 0.9624, 0.961, 0.9634], ["O", 0.1641, 0.331, 0.9611], ["Y", 0.4488, 0.2816, 0.7958], ["O", 0.4888, 0.9897, 0.9643], ["O", 0.0099, 0.9489, 0.8511], ["O", 0.2899, 0.3636, 0.8237], ["O", 0.1496, 0.465, 0.7068], ["Y", 0.7853, 0.0267, 0.8727], ["O", 0.5689, 0.3554, 0.8403], ["O", 0.6444, 0.9574, 0.7685], ["Y", 0.5615, 0.5454, 0.8594], ["O", 0.1751, 0.8542, 0.6474], ["Y", 0.1513, 0.6287, 0.7392], ["O", 0.9081, 0.5566, 0.7365], ["O", 0.7824, 0.7148, 0.8407], ["O", 0.9815, 0.2961, 0.8223], ["O", 0.34, 0.1679, 0.9636], ["Y", 0.336, 0.487, 0.9289], ["Y", 0.1996, 0.2004, 0.8657], ["O", 0.375, 0.4118, 0.8868], ["O", 0.5943, 0.187, 0.7236], ["O", 0.9603, 0.036, 0.7798], ["O", 0.8549, 0.3362, 0.6981], ["Y", 0.1671, 0.0462, 0.6814], ["O", 0.5356, 0.1227, 0.8063], ["O", 0.7405, 0.7853, 0.7174], ["O", 0.4924, 0.6892, 0.839], ["O", 0.3278, 0.6671, 0.9615], ["O", 0.246, 0.235, 0.7675], ["O", 0.9895, 0.6486, 0.8606], ["O", 0.8359, 0.6689, 0.6484], ["Y", 0.9959, 0.1353, 0.9322], ["O", 0.3529, 0.1997, 0.6491], ["O", 0.7479, 0.7496, 0.7835], ["O", 0.4967, 0.1878, 0.8947], ["Ta", 0.5208, 0.1572, 0.8538], ["O", 0.8436, 0.2637, 0.761], ["Y", 0.4716, 0.9642, 0.7406], ["Y", 0.6737, 0.5955, 0.7435], ["Ta", 0.0195, 0.3224, 0.679], ["O", 0.1728, 0.8355, 0.9642], ["O", 0.8479, 0.6445, 0.963], ["Y", 0.9825, 0.4247, 0.8713], ["O", 0.1697, 0.4686, 0.7692], ["O", 0.1776, 0.1284, 0.9098], ["O", 0.5043, 0.7098, 0.9103], ["O", 0.3393, 0.6907, 0.6501], ["O", 0.8904, 0.453, 0.9117], ["O", 0.1538, 0.335, 0.6488], ["O", 0.3151, 0.0329, 0.7676], ["Ta", 0.7606, 0.3496, 0.7392], ["Y", 0.3521, 0.7183, 0.8714], ["O", 0.7714, 0.9627, 0.8249], ["Y", 0.6726, 0.3882, 0.9215], ["Y", 0.0893, 0.6457, 0.9325], ["O", 0.0601, 0.9694, 0.7273], ["O", 0.477, 0.9785, 0.648]]}, "structure_after_r2scan": {"lattice_angstrom": [[9.228, 5.328, 0.0], [-9.228, 5.328, 0.0], [0.0, 0.0, 44.806]], "sites_fractional": [["Si", 0.0005, 0.4993, 0.6124], ["Si", 0.1651, 0.8385, 0.6106], ["Si", 0.0015, 0.0026, 0.6124], ["Si", 0.1656, 0.3346, 0.6116], ["Si", 0.3352, 0.6721, 0.6125], ["Si", 0.3372, 0.1749, 0.6118], ["Si", 0.5019, 0.5052, 0.6107], ["Si", 0.6692, 0.838, 0.6112], ["Si", 0.4944, 0.9951, 0.6113], ["Si", 0.663, 0.3361, 0.613], ["Si", 0.8335, 0.6697, 0.6125], ["Si", 0.8362, 0.1693, 0.6122], ["C", 0.1665, 0.6692, 0.5986], ["C", 0.3334, 0.0049, 0.5976], ["C", 0.1689, 0.1703, 0.5979], ["C", 0.3329, 0.5033, 0.5988], ["C", 0.4998, 0.834, 0.5969], ["C", 0.5016, 0.3383, 0.5972], ["C", 0.6679, 0.6698, 0.5975], ["C", 0.836, 0.0043, 0.5978], ["C", 0.6649, 0.1673, 0.5998], ["C", 0.833, 0.5, 0.5989], ["C", 0.9987, 0.8351, 0.5975], ["C", 0.0005, 0.335, 0.5974], ["Si", 0.1665, 0.6668, 0.5559], ["Si", 0.3332, 0.0011, 0.5555], ["Si", 0.167, 0.1671, 0.5557], ["Si", 0.3332, 0.5008, 0.5558], ["Si", 0.4997, 0.833, 0.5553], ["Si", 0.5005, 0.3342, 0.5553], ["Si", 0.6671, 0.6671, 0.5556], ["Si", 0.8341, 0.001, 0.5557], ["Si", 0.6664, 0.1667, 0.5562], ["Si", 0.833, 0.4997, 0.5561], ["Si", 0.9994, 0.8335, 0.5556], ["Si", 0.9999, 0.3332, 0.5555], ["C", 0.1667, 0.5, 0.5415], ["C", 0.3333, 0.8333, 0.5415], ["C", 0.1667, 1.0, 0.5415], ["C", 0.3333, 0.3333, 0.5415], ["C", 0.5, 0.6667, 0.5415], ["C", 0.5, 0.1667, 0.5415], ["C", 0.6667, 0.5, 0.5415], ["C", 0.8333, 0.8333, 0.5415], ["C", 0.6667, 1.0, 0.5415], ["C", 0.8333, 0.3333, 0.5415], ["C", 0.0, 0.6667, 0.5415], ["C", 0.0, 0.1667, 0.5415], ["Si", 0.1667, 0.5, 0.4992], ["Si", 0.3333, 0.8333, 0.4992], ["Si", 0.1667, 1.0, 0.4992], ["Si", 0.3333, 0.3333, 0.4992], ["Si", 0.5, 0.6667, 0.4992], ["Si", 0.5, 0.1667, 0.4992], ["Si", 0.6667, 0.5, 0.4992], ["Si", 0.8333, 0.8333, 0.4992], ["Si", 0.6667, 1.0, 0.4992], ["Si", 0.8333, 0.3333, 0.4992], ["Si", 0.0, 0.6667, 0.4992], ["Si", 0.0, 0.1667, 0.4992], ["C", 0.1667, 0.6667, 0.4852], ["C", 0.3333, 0.0, 0.4852], ["C", 0.1667, 0.1667, 0.4852], ["C", 0.3333, 0.5, 0.4852], ["C", 0.5, 0.8333, 0.4852], ["C", 0.5, 0.3333, 0.4852], ["C", 0.6667, 0.6667, 0.4852], ["C", 0.8333, 0.0, 0.4852], ["C", 0.6667, 0.1667, 0.4852], ["C", 0.8333, 0.5, 0.4852], ["C", 0.0, 0.8333, 0.4852], ["C", 0.0, 0.3333, 0.4852], ["Si", 0.1667, 0.6667, 0.443], ["Si", 0.3333, 0.0, 0.443], ["Si", 0.1667, 0.1667, 0.443], ["Si", 0.3333, 0.5, 0.443], ["Si", 0.5, 0.8333, 0.443], ["Si", 0.5, 0.3333, 0.443], ["Si", 0.6667, 0.6667, 0.443], ["Si", 0.8333, 0.0, 0.443], ["Si", 0.6667, 0.1667, 0.443], ["Si", 0.8333, 0.5, 0.443], ["Si", 0.0, 0.8333, 0.443], ["Si", 0.0, 0.3333, 0.443], ["C", 1.0, 0.5, 0.4291], ["C", 0.1667, 0.8333, 0.4291], ["C", 0.0, 0.0, 0.4291], ["C", 0.1667, 0.3333, 0.4291], ["C", 0.3333, 0.6667, 0.4291], ["C", 0.3333, 0.1667, 0.4291], ["C", 0.5, 0.5, 0.4291], ["C", 0.6667, 0.8333, 0.4291], ["C", 0.5, 1.0, 0.4291], ["C", 0.6667, 0.3333, 0.4291], ["C", 0.8333, 0.6667, 0.4291], ["C", 0.8333, 0.1667, 0.4291], ["Si", 1.0, 0.5, 0.3868], ["Si", 0.1667, 0.8333, 0.3868], ["Si", 0.0, 0.0, 0.3868], ["Si", 0.1667, 0.3333, 0.3868], ["Si", 0.3333, 0.6667, 0.3868], ["Si", 0.3333, 0.1667, 0.3868], ["Si", 0.5, 0.5, 0.3868], ["Si", 0.6667, 0.8333, 0.3868], ["Si", 0.5, 1.0, 0.3868], ["Si", 0.6667, 0.3333, 0.3868], ["Si", 0.8333, 0.6667, 0.3868], ["Si", 0.8333, 0.1667, 0.3868], ["C", 0.1667, 0.6667, 0.3728], ["C", 0.3333, 0.0, 0.3728], ["C", 0.1667, 0.1667, 0.3728], ["C", 0.3333, 0.5, 0.3728], ["C", 0.5, 0.8333, 0.3728], ["C", 0.5, 0.3333, 0.3728], ["C", 0.6667, 0.6667, 0.3728], ["C", 0.8333, 0.0, 0.3728], ["C", 0.6667, 0.1667, 0.3728], ["C", 0.8333, 0.5, 0.3728], ["C", 0.0, 0.8333, 0.3728], ["C", 0.0, 0.3333, 0.3728], ["H", 0.1667, 0.6667, 0.3489], ["H", 0.3333, 0.0, 0.3489], ["H", 0.1667, 0.1667, 0.3489], ["H", 0.3333, 0.5, 0.3489], ["H", 0.5, 0.8333, 0.3489], ["H", 0.5, 0.3333, 0.3489], ["H", 0.6667, 0.6667, 0.3489], ["H", 0.8333, 0.0, 0.3489], ["H", 0.6667, 0.1667, 0.3489], ["H", 0.8333, 0.5, 0.3489], ["H", 0.0, 0.8333, 0.3489], ["H", 0.0, 0.3333, 0.3489], ["Si", 0.9976, 0.4951, 0.0085], ["Si", 0.1677, 0.8351, 0.9996], ["Si", 0.9917, 0.989, 0.9992], ["Si", 0.1674, 0.3296, 0.998], ["Si", 0.3327, 0.6625, 0.9981], ["Si", 0.3336, 0.1659, 0.9992], ["Si", 0.5055, 0.5001, 0.9972], ["Si", 0.6627, 0.834, 0.0009], ["Si", 0.4972, 0.9979, 0.0004], ["Si", 0.6637, 0.3261, 0.9997], ["Si", 0.8384, 0.6616, 0.9992], ["Si", 0.8322, 0.162, 0.9982], ["C", 0.1665, 0.6645, 0.0131], ["C", 0.3329, 0.9993, 0.0143], ["C", 0.1623, 0.1615, 0.0126], ["C", 0.3348, 0.4973, 0.012], ["C", 0.4947, 0.8293, 0.0142], ["C", 0.5006, 0.3336, 0.0134], ["C", 0.6701, 0.667, 0.0124], ["C", 0.8306, 0.9971, 0.0143], ["C", 0.6663, 0.1623, 0.0136], ["C", 0.8305, 0.4943, 0.0148], ["C", 0.0002, 0.8289, 0.0142], ["C", 0.0008, 0.3296, 0.0135], ["Si", 0.1673, 0.667, 0.0567], ["Si", 0.3332, 0.0004, 0.056], ["Si", 0.1659, 0.1657, 0.0552], ["Si", 0.3344, 0.4993, 0.0551], ["Si", 0.499, 0.8324, 0.0561], ["Si", 0.4996, 0.3333, 0.0555], ["Si", 0.6676, 0.667, 0.0553], ["Si", 0.8325, 0.9994, 0.0559], ["Si", 0.6661, 0.1651, 0.0557], ["Si", 0.832, 0.4991, 0.0571], ["Si", 0.0, 0.8332, 0.056], ["Si", 0.0, 0.3318, 0.0567], ["C", 0.1667, 0.5, 0.0701], ["C", 0.3333, 0.8333, 0.0701], ["C", 0.1667, 1.0, 0.0701], ["C", 0.3333, 0.3333, 0.0701], ["C", 0.5, 0.6667, 0.0701], ["C", 0.5, 0.1667, 0.0701], ["C", 0.6667, 0.5, 0.0701], ["C", 0.8333, 0.8333, 0.0701], ["C", 0.6667, 1.0, 0.0701], ["C", 0.8333, 0.3333, 0.0701], ["C", 0.0, 0.6667, 0.0701], ["C", 0.0, 0.1667, 0.0701], ["Si", 0.1667, 0.5, 0.1124], ["Si", 0.3333, 0.8333, 0.1124], ["Si", 0.1667, 1.0, 0.1124], ["Si", 0.3333, 0.3333, 0.1124], ["Si", 0.5, 0.6667, 0.1124], ["Si", 0.5, 0.1667, 0.1124], ["Si", 0.6667, 0.5, 0.1124], ["Si", 0.8333, 0.8333, 0.1124], ["Si", 0.6667, 1.0, 0.1124], ["Si", 0.8333, 0.3333, 0.1124], ["Si", 0.0, 0.6667, 0.1124], ["Si", 0.0, 0.1667, 0.1124], ["C", 0.1667, 0.6667, 0.1265], ["C", 0.3333, 0.0, 0.1265], ["C", 0.1667, 0.1667, 0.1265], ["C", 0.3333, 0.5, 0.1265], ["C", 0.5, 0.8333, 0.1265], ["C", 0.5, 0.3333, 0.1265], ["C", 0.6667, 0.6667, 0.1265], ["C", 0.8333, 0.0, 0.1265], ["C", 0.6667, 0.1667, 0.1265], ["C", 0.8333, 0.5, 0.1265], ["C", 0.0, 0.8333, 0.1265], ["C", 0.0, 0.3333, 0.1265], ["Si", 0.1667, 0.6667, 0.1686], ["Si", 0.3333, 0.0, 0.1686], ["Si", 0.1667, 0.1667, 0.1686], ["Si", 0.3333, 0.5, 0.1686], ["Si", 0.5, 0.8333, 0.1686], ["Si", 0.5, 0.3333, 0.1686], ["Si", 0.6667, 0.6667, 0.1686], ["Si", 0.8333, 0.0, 0.1686], ["Si", 0.6667, 0.1667, 0.1686], ["Si", 0.8333, 0.5, 0.1686], ["Si", 0.0, 0.8333, 0.1686], ["Si", 0.0, 0.3333, 0.1686], ["C", 1.0, 0.5, 0.1825], ["C", 0.1667, 0.8333, 0.1825], ["C", 0.0, 0.0, 0.1825], ["C", 0.1667, 0.3333, 0.1825], ["C", 0.3333, 0.6667, 0.1825], ["C", 0.3333, 0.1667, 0.1825], ["C", 0.5, 0.5, 0.1825], ["C", 0.6667, 0.8333, 0.1825], ["C", 0.5, 1.0, 0.1825], ["C", 0.6667, 0.3333, 0.1825], ["C", 0.8333, 0.6667, 0.1825], ["C", 0.8333, 0.1667, 0.1825], ["Si", 1.0, 0.5, 0.2248], ["Si", 0.1667, 0.8333, 0.2248], ["Si", 0.0, 0.0, 0.2248], ["Si", 0.1667, 0.3333, 0.2248], ["Si", 0.3333, 0.6667, 0.2248], ["Si", 0.3333, 0.1667, 0.2248], ["Si", 0.5, 0.5, 0.2248], ["Si", 0.6667, 0.8333, 0.2248], ["Si", 0.5, 1.0, 0.2248], ["Si", 0.6667, 0.3333, 0.2248], ["Si", 0.8333, 0.6667, 0.2248], ["Si", 0.8333, 0.1667, 0.2248], ["C", 0.1667, 0.6667, 0.2389], ["C", 0.3333, 0.0, 0.2389], ["C", 0.1667, 0.1667, 0.2389], ["C", 0.3333, 0.5, 0.2389], ["C", 0.5, 0.8333, 0.2389], ["C", 0.5, 0.3333, 0.2389], ["C", 0.6667, 0.6667, 0.2389], ["C", 0.8333, 0.0, 0.2389], ["C", 0.6667, 0.1667, 0.2389], ["C", 0.8333, 0.5, 0.2389], ["C", 0.0, 0.8333, 0.2389], ["C", 0.0, 0.3333, 0.2389], ["H", 0.1667, 0.6667, 0.2627], ["H", 0.3333, 0.0, 0.2627], ["H", 0.1667, 0.1667, 0.2627], ["H", 0.3333, 0.5, 0.2627], ["H", 0.5, 0.8333, 0.2627], ["H", 0.5, 0.3333, 0.2627], ["H", 0.6667, 0.6667, 0.2627], ["H", 0.8333, 0.0, 0.2627], ["H", 0.6667, 0.1667, 0.2627], ["H", 0.8333, 0.5, 0.2627], ["H", 0.0, 0.8333, 0.2627], ["H", 0.0, 0.3333, 0.2627], ["O", 0.8545, 0.8921, 0.9011], ["Ta", 0.5128, 0.8654, 0.934], ["O", 0.4829, 0.5218, 0.7042], ["Ta", 0.9335, 0.7614, 0.8764], ["O", 0.0029, 0.1691, 0.7019], ["O", 0.5193, 0.5159, 0.9604], ["O", 0.1127, 0.7142, 0.6968], ["Ta", 0.1746, 0.4147, 0.8091], ["O", 0.6442, 0.9706, 0.7052], ["O", 0.4668, 0.5433, 0.7657], ["Y", 0.8893, 0.5604, 0.6806], ["O", 0.3254, 0.1034, 0.837], ["O", 0.1969, 0.562, 0.8348], ["O", 0.644, 0.8374, 0.964], ["O", 0.7442, 0.5996, 0.8966], ["O", 0.845, 0.1847, 0.6493], ["O", 0.0684, 0.8147, 0.9082], ["Y", 0.7572, 0.1328, 0.8019], ["O", 0.5019, 0.5046, 0.6479], ["Y", 0.2905, 0.4004, 0.7333], ["Ta", 0.2929, 0.8132, 0.6762], ["Ta", 0.8826, 0.8608, 0.812], ["O", 0.0158, 0.0087, 0.6481], ["O", 0.645, 0.3853, 0.7667], ["O", 0.6441, 0.3339, 0.6506], ["Y", 0.5649, 0.7453, 0.6854], ["O", 0.0646, 0.8695, 0.7951], ["Y", 0.2904, 0.9027, 0.8104], ["Y", 0.5298, 0.7406, 0.7916], ["O", 0.6526, 0.9994, 0.9095], ["Ta", 0.4941, 0.3746, 0.6784], ["Y", 0.7477, 0.7398, 0.9368], ["O", 0.6661, 0.4403, 0.7034], ["O", 0.9991, 0.2121, 0.8839], ["O", 0.1929, 0.5404, 0.8997], ["Y", 0.2857, 0.0163, 0.9287], ["Ta", 0.1329, 0.0291, 0.7644], ["O", 0.3676, 0.7513, 0.711], ["O", 0.4251, 0.9255, 0.8512], ["O", 0.8524, 0.1652, 0.9628], ["O", 0.3544, 0.9877, 0.6969], ["O", 0.6704, 0.8452, 0.6467], ["Y", 0.8275, 0.9937, 0.7324], ["O", 0.7255, 0.1823, 0.8534], ["O", 0.343, 0.8349, 0.9129], ["O", 0.6709, 0.3258, 0.9643], ["Y", 0.6461, 0.137, 0.677], ["O", 0.0015, 0.4863, 0.6493], ["O", 0.3343, 0.7788, 0.7754], ["O", 0.3326, 0.2532, 0.7028], ["O", 0.964, 0.9605, 0.9634], ["O", 0.1642, 0.3297, 0.9612], ["Y", 0.4492, 0.2656, 0.7957], ["O", 0.4903, 0.9876, 0.9635], ["O", 0.0111, 0.9419, 0.8509], ["O", 0.3012, 0.3542, 0.8236], ["O", 0.1484, 0.462, 0.7064], ["Y", 0.7968, 0.0204, 0.872], ["O", 0.5755, 0.3418, 0.8397], ["O", 0.6488, 0.9532, 0.7677], ["Y", 0.5689, 0.5311, 0.8582], ["O", 0.1738, 0.8513, 0.6476], ["Y", 0.1502, 0.6242, 0.739], ["O", 0.9074, 0.5523, 0.7362], ["O", 0.791, 0.7019, 0.84], ["O", 0.9911, 0.2836, 0.822], ["O", 0.3386, 0.1667, 0.9636], ["Y", 0.34, 0.4768, 0.9289], ["Y", 0.2072, 0.1942, 0.8661], ["O", 0.3839, 0.4072, 0.8864], ["O", 0.5955, 0.1819, 0.7235], ["O", 0.9589, 0.0279, 0.7795], ["O", 0.8529, 0.3325, 0.6979], ["Y", 0.1695, 0.0431, 0.6806], ["O", 0.5393, 0.1116, 0.8062], ["O", 0.741, 0.78, 0.7166], ["O", 0.5031, 0.6782, 0.8389], ["O", 0.327, 0.6636, 0.9611], ["O", 0.2433, 0.2328, 0.7679], ["O", 0.999, 0.6421, 0.8613], ["O", 0.834, 0.6661, 0.6485], ["Y", 0.9991, 0.1337, 0.9329], ["O", 0.3531, 0.1977, 0.6488], ["O", 0.7466, 0.7396, 0.7833], ["O", 0.5036, 0.1782, 0.8946], ["Ta", 0.5259, 0.1445, 0.8536], ["O", 0.844, 0.2628, 0.7615], ["Y", 0.4731, 0.9593, 0.7404], ["Y", 0.669, 0.5897, 0.7429], ["Ta", 0.0176, 0.3196, 0.6785], ["O", 0.1747, 0.8318, 0.9636], ["O", 0.8466, 0.6434, 0.9632], ["Y", 0.996, 0.4205, 0.8707], ["O", 0.1708, 0.4649, 0.7692], ["O", 0.1844, 0.1296, 0.9107], ["O", 0.5104, 0.7027, 0.9114], ["O", 0.3388, 0.6881, 0.6498], ["O", 0.908, 0.4488, 0.9122], ["O", 0.1533, 0.3334, 0.6486], ["O", 0.3182, 0.0347, 0.7692], ["Ta", 0.7603, 0.3461, 0.7392], ["Y", 0.3659, 0.7091, 0.8707], ["O", 0.7706, 0.9501, 0.8245], ["Y", 0.6886, 0.3787, 0.9205], ["Y", 0.109, 0.6513, 0.9301], ["O", 0.0658, 0.9688, 0.7269], ["O", 0.4748, 0.9753, 0.6479]]}, "definitions": "The barrier for holes is the channel's valence edge less the insulator's, and that for electrons is the insulator's conduction edge less the channel's. By our own rule, the glass's valence edge passes over one filled level for every 20 anions, which in oxides usually puts it 0.2 to 0.7 eV under the highest, and with nitrogen can put it further. Its conduction edge passes over up to as many empty levels that are spread over fewer than ten atoms.", "run_times": ["r²SCAN and HSE06 on the channel's crystal (8 atoms): 8 s on 16 vCPUs (Intel Xeon).", "melt, quench and vibrations of the glass with PET-MAD, 6 runs (101 atoms): 1,270 to 1,423 s each on 4 vCPUs (AMD EPYC).", "r²SCAN relaxation of the glass in the DFT code, 6 runs (101 atoms): 115 to 1,038 s each on 16 vCPUs (AMD EPYC, Intel Xeon).", "levels of the glass in the DFT code, once with HSE06 and twice with dielectric-dependent PBE0, 6 runs (101 atoms): 307 to 433 s each on 16 vCPUs (Intel Xeon).", "melt and quench of the insulator on the channel with PET-MAD, 10 runs (275 atoms): 508 to 1,639 s each on 16 vCPUs (AMD EPYC, Intel Xeon).", "r²SCAN relaxation of the stack in the DFT code, 10 runs (371 atoms): 217 to 518 s each on 16 vCPUs (Intel Xeon)."]}